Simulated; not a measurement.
{"formula": "ZrCo", "space_group": "Pm-3m", "property": "relaxed structure and ground state", "method": {"name": "B3LYP", "program": "dft", "in_general": "The crystal is relaxed with density functional theory in a plane-wave PAW code, using B3LYP, a hybrid functional that was fitted to molecules, with a fifth of exact exchange, with spin. DFT starts from a learned potential's guess (PET-MAD or PET-OMat) where that lies near the starting structure, and from the starting structure too where the guess goes far. A few collinear magnetic orders are tried wherever a moment survives, and the relaxation keeps the starting symmetry unless such an order lowers it. All this is at 0 K, for perfectly ordered crystals, without zero-point energy, spin–orbit coupling, a Hubbard U or long-range dispersion forces. Here r²SCAN relaxes each crystal first and searches its magnetic orders. B3LYP then relaxes it again on a coarser k-mesh, and its energy is corrected to the usual mesh by the change that r²SCAN shows between the two. In HSE06, where we tested it, that leaves an error of about 2 meV per atom in an insulator, and up to 20 in a metal. Where both functionals give a crystal no moments and a gap of over 0.15 eV, and r²SCAN shows that the coarser mesh displaces its structure, that is corrected in the same way.", "caveats": ["In a magnetic alloy or element, B3LYP has several states of the d orbitals, and one of lower symmetry may lie below this one. In our tests in HSE06 one did in four of eight such metals, by 0.04 to 0.21 eV per atom. Opposed spins can themselves lower the symmetry and reach such a state, so the difference between the two orders may be off by as much.", "The hcp Co that was compared keeps the crystal's symmetry. In our tests in HSE06, a state of its d orbitals with lower symmetry lay up to 0.11 eV per atom below that, though still above fcc Co."]}, "notes": ["In a magnetic alloy or element, B3LYP has several states of the d orbitals, and one of lower symmetry may lie below this one. In our tests in HSE06 one did in four of eight such metals, by 0.04 to 0.21 eV per atom. Opposed spins can themselves lower the symmetry and reach such a state, so the difference between the two orders may be off by as much.", "B3LYP began from r²SCAN's result, and ran on a coarser k-mesh. Its energy is corrected to the usual mesh by the change that r²SCAN shows between the two, which in a metal leaves it uncertain by 5 to 20 meV per atom.", "The hcp Co that was compared keeps the crystal's symmetry. In our tests in HSE06, a state of its d orbitals with lower symmetry lay up to 0.11 eV per atom below that, though still above fcc Co."], "structure": {"cell": {"a": 3.26}, "sites": [["Zr", "1a", 0, 0, 0], ["Co", "1b", 0.5, 0.5, 0.5]], "relaxed_in": "B3LYP", "starting_structure": "a measured one from the Crystallography Open Database", "before_relaxation": {"space_group": "Pm-3m", "cell": {"a": 3.194}, "sites": [["Zr", "1a", 0, 0, 0], ["Co", "1b", 0.5, 0.5, 0.5]]}}, "values": {"volume_Å3_per_atom": 17.32, "density_g_per_cm3": 7.2, "formation_energy_eV_per_atom": -0.444, "band_gap_eV": 0.0, "magnetic_order": "ferromagnetic", "net_spin_moment_μB_per_formula_unit": 1.02, "largest_atomic_spin_moment_μB": 1.69}, "measured": ["Measured at an unlisted temperature: a = 3.194 Å (Vestnik Moskovskogo Universiteta, Khimiya 23, 35, 1968; COD 1524036). The relaxed volume is 6.3% larger."], "notes_on_the_results": {"notes": ["Relaxed ZrCo: space group Pm-3m, 2 atoms in the primitive cell, 17.32 Å³ per atom, 7.20 g/cm³", "Neighbours: Zr has 8 Co at 2.82 Å and 6 Zr at 3.26 Å. Co has 8 Zr at 2.82 Å and 6 Co at 3.26 Å.", "Formation energy: −0.444 eV per atom, from hcp Zr (space group P6_3/mmc) and ferromagnetic fcc Co (space group Fm-3m; B3LYP puts this form 191 meV per atom lower than hcp Co).", "Magnetism: ferromagnetic, with a net moment of 1.02 μB per formula unit (μ₀M = 0.342 T). The moments within atomic spheres, whose radii are about 0.4 of each atom's shortest bond and so grow with it, are Zr −0.32, Co 1.69 μB. The opposed moments on Zr are too small to count in the order's name, and over 0.5 μB they would make it ferrimagnetic. r²SCAN searched the magnetic orders from six collinear starts, and its best with opposed spins was then relaxed in B3LYP too. In B3LYP that lies 23 meV per Co above parallel spins, give or take 40 on these k-meshes, which is too little to rank them. In r²SCAN itself, the best order with opposed spins lies 16.9 meV per Co above parallel spins.", "r²SCAN had relaxed the crystal to 16.53 Å³ per atom.", "Band gap (B3LYP): none, so it is a metal."]}, "run_times": {"this_calculation": ["The learned potential PET-OMat, first guess at the structure, which DFT may not use (2 atoms): 5 s on 4 vCPUs (AMD EPYC).", "r²SCAN single point, 12 runs: from 2 s (2 atoms, 1,458 k-points, light settings) to 62 s (8 atoms, 676 k-points, spin-polarised) on 4 vCPUs (AMD EPYC), summing to 3.0 min.", "r²SCAN single point (8 atoms, 1,728 k-points, spin-polarised): 26 s on 16 vCPUs (Intel Xeon).", "r²SCAN relaxation, 2 runs (2 atoms, spin-polarised): 23 s (2,916 k-points, 5 steps) and 34 s (6,912 k-points, 4 steps) on 4 vCPUs (AMD EPYC).", "r²SCAN relaxation, 2 runs (spin-polarised): 45 s (8 atoms, 256 k-points, 7 steps) and 84 s (4 atoms, 3,150 k-points, 5 steps) on 16 vCPUs.", "B3LYP single point, 4 runs (2 atoms, 12×12×12 k-mesh, spin-polarised): 86 s to 3.4 min each on 16 vCPUs, summing to 8.7 min.", "B3LYP single point, 2 runs (8 atoms, 432 k-points, spin-polarised): 3.6 to 6.8 min each on 32 vCPUs.", "B3LYP relaxation (2 atoms, 12×12×12 k-mesh, spin-polarised, 5 steps): 5.5 min on 16 vCPUs (AMD EPYC).", "B3LYP relaxation (8 atoms, 432 k-points, spin-polarised, 6 steps): 24 min on 32 vCPUs (Intel Xeon).", "Together these used 23 vCPU-hours."]}}